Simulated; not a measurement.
{"formula": "Bi2W2O9", "space_group": "Pbcn", "property": "band gap", "method": {"name": "HSE06, without phonons or spin–orbit coupling, but for the values that name the coupling", "program": "dft", "known_error": "In our tests on 25 oxides of early transition metals to which it gave 2 to 4 eV, HSE06 missed the measured gap, mostly an edge of absorption, by 0.4 eV on average, and was usually too wide."}, "notes": ["HSE06's band edges were sought on its k-mesh, at points where the ground state's bands lie at or near their edges, and where its own levels pointed to a narrower gap. So a place that symmetry doesn't fix is usually taken from those bands, and is only rough.", "The change that spin–orbit coupling makes to the gap is from HSE06 made self-consistent with it.", "Coordinates of k are in the reciprocal axes of the conventional cell."], "values": {"band_gap_eV": 3.59, "gap_type": "indirect", "valence_top_at": "near k = (0, 0, 0.2)", "conduction_bottom_at": "near k = (0, 0.13, 0)", "least_direct_gap_eV": 3.64, "least_direct_gap_at": "near k = (0, 0.08, 0)", "band_gap_with_spin_orbit_eV": 3.51, "least_direct_gap_with_spin_orbit_eV": 3.57}, "measured": ["Measured on Bi2W2O9 (aurivillius-like): band gap 3.0 eV."], "structure": {"cell": {"a": 23.837, "b": 5.437, "c": 5.458}, "sites": [["Bi", "8d", 0.1963, 0.2282, 0.134], ["W", "8d", 0.0764, 0.2543, 0.6666], ["O", "4c", 0, 0.6911, 0.25], ["O", "8d", 0.0655, 0.0423, 0.4256], ["O", "8d", 0.0879, 0.4695, 0.9937], ["O", "8d", 0.1514, 0.1809, 0.7269], ["O", "8d", 0.2498, 0.0121, 0.414]], "relaxed_in": "r²SCAN", "starting_structure": "a measured one from the Crystallography Open Database"}, "ground_state": {"method": "r²SCAN", "program": "dft", "energy_above_hull_meV_per_atom": 0, "band_gap_eV": 2.82, "band_gap_with_spin_orbit_eV": 2.73, "magnetic_order": "none"}, "notes_on_the_results": {"notes": ["At their nearest, the two edges' k-points lie 0.28 Å⁻¹ apart."]}, "run_times": {"this_property": ["HSE06 single point with band energies, 2 runs (52 atoms): 49 s (9 k-points, bands at 3 k-points) and 67 s (18 k-points, bands at 4 k-points) on 32 vCPUs (AMD EPYC).", "HSE06+SOC single point with band energies (52 atoms, 9 k-points, bands at 3 k-points): 9.4 min on 32 vCPUs (Intel Xeon).", "Together these used 6.1 vCPU-hours."]}}